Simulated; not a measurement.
{"formula": "FeGa3", "space_group": "P4_2/mnm", "property": "the cohesive energy", "method": {"name": "diffusion Monte Carlo on cohesion, starting from the crystal as relaxed in r²SCAN", "program": "QMCPACK 4.4.0; Quantum ESPRESSO 7.5", "as_run": ["QMCPACK calculated the energy by diffusion Monte Carlo, with the nodes of LDA's orbitals, for the structure that r²SCAN relaxed, and moved no atom."], "by_quantity": ["cohesive energy: diffusion Monte Carlo"], "in_general": "Fixed-node diffusion Monte Carlo on LDA's orbitals with ccECP pseudopotentials, extrapolated from two supercells and two time steps, without vibrations or spin–orbit coupling. In our tests this set-up missed twelve simple crystals' measurements without zero-point energy (Goldzak et al., 2022) by 0.05 eV per atom on average and 0.12 at most. r²SCAN's average was 0.06. This set-up missed some compounds of Ti or later groups' metals by up to 0.8. Quantum ESPRESSO gives the crystal's orbitals and size corrections, and QMCPACK its energy. The free atoms are QMCPACK's on PySCF's orbitals, or PySCF's alone for H, Li, Be, Na and Mg. Our own scripts extrapolate the energies.", "caveats": ["In our tests, compounds of V, Cr and Fe were bound too weakly, by up to 2.4 eV for each such atom, so the cohesive energy of FeGa₃ may be up to 0.60 eV per atom too low, beyond its error.", "In our tests, compounds of Ga, Ge, In, Sn, Pb and Bi, whose pseudopotentials have the outer d shell in the core, were bound from 0.5 eV too strongly to 1.2 too weakly for each such atom, so the cohesive energy of FeGa₃ may be off by up to 0.90 eV per atom, beyond its error.", "Spin–orbit coupling, which is left out, lowers the free atoms by about 0.08 eV per atom, by measured or calculated levels, so the cohesive energy of FeGa₃ is too high by up to about that much, here and in a functional alike.", "The error is that of the walks' statistics and of the extrapolation from two supercells to an endless crystal, with an allowance for the fixed nodes and the pseudopotentials. That allowance, 0.06 eV per atom, mostly cancels between two forms of one formula. But a run scatters by about 0.02, or about its statistical error where that is larger, and such scatter doesn't cancel."]}, "notes": ["QMCPACK calculated the energy by diffusion Monte Carlo, with the nodes of LDA's orbitals, for the structure that r²SCAN relaxed, and moved no atom.", "The error is that of the walks' statistics and of the extrapolation from two supercells to an endless crystal, with an allowance for the fixed nodes and the pseudopotentials. That allowance, 0.06 eV per atom, mostly cancels between two forms of one formula. But a run scatters by about 0.02, or about its statistical error where that is larger, and such scatter doesn't cancel. The statistical error is a chosen aim, which longer walks would lower."], "caution": "Some of these results are doubtful; see the notes after them.", "values": {"cohesive_energy_by_diffusion_Monte_Carlo_in_eV_per_atom": 3.03, "correction_by_diffusion_Monte_Carlo_to_the_cohesive_energy_in_eV_per_atom": null}, "structure": {"cell": {"a": 6.185, "c": 6.495}, "sites": [["Fe", "4f", 0.157, 0.157, 0], ["Ga", "4c", 0, 0.5, 0], ["Ga", "8j", 0.3447, 0.3447, 0.2637]], "relaxed_in": "r²SCAN", "starting_structure": "a measured one from the Crystallography Open Database"}, "notes_on_the_results": {"notes": ["Cohesive energy by diffusion Monte Carlo: 3.03 ± 0.08 eV per atom, from free atoms with the same pseudopotentials, without zero-point motion.", "r²SCAN itself gives 3.40 eV per atom. The difference, −0.37, doesn't count as a correction, since this set-up may have a larger error for such a compound.", "The walks were in supercells of 16 and 48 atoms at a time step of 0.025 Ha⁻¹, and in the smaller at 0.05 too. Their cohesive energies were first corrected in LDA, by −0.079 and −0.022 eV per atom for their k-points, and by −0.411 and −0.137 for their size, after Kwee, Zhang and Krakauer (2008). The extrapolation to an endless crystal then changes the larger's by −0.012, and that to no time step by −0.018. The walks' statistics alone give an error of 0.045. In our tests, compounds of V, Cr and Fe were bound too weakly, by up to 2.4 eV for each such atom, so the cohesive energy of FeGa₃ may be up to 0.60 eV per atom too low, beyond its error. In our tests, compounds of Ga, Ge, In, Sn, Pb and Bi, whose pseudopotentials have the outer d shell in the core, were bound from 0.5 eV too strongly to 1.2 too weakly for each such atom, so the cohesive energy of FeGa₃ may be off by up to 0.90 eV per atom, beyond its error. Spin–orbit coupling, which is left out, lowers the free atoms by about 0.08 eV per atom, by measured or calculated levels, so the cohesive energy of FeGa₃ is too high by up to about that much, here and in a functional alike."], "on_the_method": {"uncertainty_of_the_calculation": {"cohesive energy": "0.08 eV per atom"}}}, "run_times": {"this_calculation": ["Quantum ESPRESSO, LDA ground states without and with the KZK finite-size correction (16 atoms, 4×4×4 k-mesh, 400 Ry cutoff): 14 min on 32 vCPUs (AMD EPYC)."]}}